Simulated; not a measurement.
{"formula": "Sr2ScPt3Ge4", "space_group": "P-4m2", "property": "optical response and colour of a metal", "method": {"name": "r²SCAN", "program": "dft", "known_error": "In our tests on 21 metals, its reflectance near 633 nm missed the measured one by 4 percentage points in the median, but by 19 to 28 in copper, TiN and AuAl₂, and in an earlier test by 38 in VN."}, "notes": ["The spectrum is that of independent particles, without local fields or spin–orbit coupling. The free electrons' damping isn't calculated, but taken as 0.1 eV. The transitions between bands are smeared by 0.1 eV, and their lifetimes, which would smooth peaks and dips, are left out.", "A reflectance is a flat surface's at normal incidence, and the colour is that of its mirror reflection in daylight. They and ε are means over polarisations. The film is free-standing and has that mean ε, and the sunlight is AM1.5G. The sphere is far smaller than the wavelength, and a value for a range is a mean over photon energy.", "The lowest plasmon is taken as the first energy at which ε₁ rises through zero with an ε₂ under 2, or under 5 if that zero is sharp. The strongest peak of energy loss can lie far higher. Over 8 eV ε₁ often grazes zero, so the plasmon can be many eV wide, and another zero could have counted. Its energy hasn't been tested against measurement."], "structure": {"cell": {"a": 4.356, "c": 10.825}, "sites": [["Sr", "2g", 0, 0.5, 0.2589], ["Sc", "1a", 0, 0, 0], ["Pt", "1b", 0.5, 0.5, 0], ["Pt", "2g", 0, 0.5, 0.6162], ["Ge", "1c", 0.5, 0.5, 0.5], ["Ge", "1d", 0, 0, 0.5], ["Ge", "2g", 0, 0.5, 0.8527]], "relaxed_in": "r²SCAN", "starting_structure": "a calculated one from the Alexandria database"}, "values": {"unscreened_plasma_energy_of_free_electrons_eV": 4.02, "least_unscreened_plasma_energy_over_polarisations_eV": 2.85, "polarisation_of_plasmon_and_onset": "across c", "lowest_plasmon_eV": 13.68, "interband_onset_eV": null, "reflectance_percent": {"450 nm": 51, "550 nm": 52, "633 nm": 50, "650 nm": 51}, "permittivity_at_633_nm": {"ε1": -0.03, "ε2": 15}, "interband_ε2": {"0.5 eV": 58, "0.75 eV": 38, "1 eV": 26, "1.25 eV": 18, "1.5 eV": 15, "2 eV": 15, "3 eV": 8.2, "5 eV": 6.5}, "plasmonic_quality_−ε1/ε2_at_633_nm": 0.0, "colour_CIELAB": {"L*": 77, "a*": -2, "b*": 1, "C*": 2}, "sunlight_absorbed_by_an_opaque_piece_percent": 44, "daylight_through_a_10_nm_film_percent": 29, "width_of_hyperbolic_range_eV": 0.0, "absorption_of_a_small_sphere_in_water_um2_per_um3": {"400 to 700 nm": 22, "700 to 1350 nm": 7.6}, "mean_interband_ε2_from_800_to_2500_nm": 29}, "ground_state": {"method": "r²SCAN", "program": "dft", "energy_above_hull_meV_per_atom": 100, "magnetic_order": "none"}, "notes_on_the_results": {"notes": ["The free electrons' plasma energy is 4.02 eV (4.5 across c and 2.8 along c). The plasmon is given for light polarised across c, where the crystal conducts best. That polarisation's ε₁ first rises through zero at 3.62 eV, but with an ε₂ of 6.6 that is too damped to count as a plasmon. The lowest zero that is sharp, or has little loss, is the plasmon at 13.68 eV.", "For light polarised across c, the ε₂ of the transitions between bands is already over 1 at 0.3 eV, the lowest energy that is looked at, so no onset is given. A clear window, in which it stays under 1 just above the plasmon, is looked for only where the plasmon lies under 5 eV.", "At 633 nm, by axis, ε is −2.1 + 13i across c and 4.2 + 19i along c.", "The absorption of a small sphere of it in water has no strong, clear peak between 0.5 and 5 eV, but rises to 55 μm² per μm³ by 5 eV. The sphere's plasmon needs ε₁ near −3.5 and a small ε₂.", "From 5.08 eV to 6.74 eV, ε₁ is negative for one polarisation and positive for another, and that is the widest of several such stretches. But to count as hyperbolic it has to be larger in size than ε₂ in both, and no such range is 0.05 eV wide. Within that stretch it comes nearest at 5.32 eV, where ε is 1.2 + 5.7i across c and −1.3 + 7.3i along c."]}, "run_times": {"this_property": ["r²SCAN single point with independent-particle optics (10 atoms, 294 k-points, 147-point k-mesh for the optics, 162 bands, k·p interpolation between the k-points): 2.6 min on 4 vCPUs (Intel Xeon)."]}}